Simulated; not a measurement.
{"material": "amorphous Hf₂Si₂O₅N₂", "defect": "Pb in place of Hf", "method": "These results are calculated by density functional theory, in the hybrid HSE06 unless a key names another functional. The film is modelled by 6 periodic cells, with no surface, which were chosen from 12 for a low energy, a wide gap and few dangling bonds. First the learned potential PET-MAD-S 1.6 quenched them from the melt at about 70 K/ps, with springs to keep hot anions from pairing. r²SCAN then aged each by keeping whichever of over 100 local disturbances lowered it, and r²SCAN+rVV10 relaxed it to zero stress. Plain r²SCAN then relaxed its atoms once more. Each site is a random Hf atom of a cell. The film only relaxes about the defect, and isn't melted or annealed with it, so an impurity that was there during growth may be bonded otherwise. Our plane-wave PAW DFT code relaxed each charge at fixed volume and spin, first in r²SCAN (500 eV) from distorted starts and from the neighbouring charges' structures, and then in HSE06 (450 eV) from the best of those, at Γ. Spin–orbit coupling and zero-point motion are left out. Charged cells have Kumagai and Oba's correction, and vertical levels that of Gake et al., both in our own code, with the film's dielectric constants from perturbation theory in r²SCAN, at Γ in one to three of its cells.", "known_error": "In our tests, mostly on vacancies, H and main-group guests in oxides and nitrides, a site's thermodynamic level in HSE06 moved by 0.05 eV in VASP at the same structures (root mean square), by 0.2 in a cell four times as large, and by 0.2 with 60% more starts, which moved a mean of six sites by 0.1. Most hardly moved, and a few by 1 eV or more. Those starts moved HSE06's vertical levels by 0.4 eV, and formation energies in both HSE06 and r²SCAN by 0.2, apart from two sites in Si₃N₄. Where we compared them, HSE06's gaps of such cells lay from about 1.5 eV under measured ones (SiO₂ and AlN) to about 1 over (Nb₂O₅), so whether a level near an edge is in a real film's gap isn't settled.", "check_against_measurements": "We found no measured level of an identified defect in an amorphous nitride. In HSE06, eleven vertical levels in amorphous oxides were 0.9 eV from measured absorption, photoemission and detrapping energies (root mean square), which misses our bar of 0.6, though an absorption also has the attraction that these leave out. The error in a change was 1.2 eV, against 2.1 for predicting none. HSE06's thermodynamic levels in two silicate glasses failed against redox potentials in melts: under 80% of pairs were in order, and changes were worse than predicting none. A melt compensates each charge and these cells don't, and the errors follow the defect's charge, by about 1 eV for each unit.", "definitions": "A level is the Fermi level at which two relaxed charges are equal in energy, whatever barrier lies between them. A vertical level keeps the atoms of its first charge, and has no attraction between electron and hole. Each method's edges are its own highest filled and lowest empty levels of the same cell with nothing added. They can be tail states, and they and the film's own traps can lie on the miscoordinated atoms that a fast quench leaves. U is the level at which a charge gains an electron less that at which it loses one. It is given only at sites where every carrier is on or beside the defect, and the spin on the Pb changes in both steps with no bond between anions made or broken, so its mean needn't be the difference of the mean levels. A carrier counts as spread if under about half of it lies in a sphere of 15 atoms' volume. So small a cell can't hold a shallow, hydrogen-like state. A state with no unpaired electron is spin-restricted. Each method has its own state of each charge, which is the lowest that it found, except that one with a spread carrier has to be 0.7 eV lower to count, and one with a carrier trapped elsewhere 0.5 eV. Charges that weren't tried can be lower, as the film itself can trap further carriers. A bond is any contact within 0.45 Å of the covalent radii's sum that no third atom bridges at over 80°. Formation energies have the Fermi level at the method's own valence edge, and exchange atoms with fcc Pb and hcp Hf. They leave out what the glass itself gained, where undoing the defect shows a gain. If the Pb held all the change, its formal valence would be the charge plus 4. An atom's spin or share is that in its Voronoi cell.", "charges_tried": ["+1", "0", "−1", "−2"], "site": "2 of 6", "place_angstrom": [1.41, 6.32, 4.52], "bonds_of_the_Hf_that_was_there_in_r2scan": "O at 1.93, N at 2.10, N at 2.11, O at 2.12, O at 2.34, O at 2.36 Å", "the_host_cells_atoms_by_number_of_bonds_in_r2scan": {"Hf": {"5": 5, "6": 8, "7": 7}, "N": {"3": 13, "4": 7}, "O": {"2": 19, "3": 27, "4": 4}, "Si": {"4": 20}}, "structure_before_relaxing_made_from_the_r2scan_host": {"lattice_angstrom": [[11.455, 0.449, -0.121], [0.453, 11.034, -0.232], [-0.119, -0.224, 11.105]], "positions_angstrom": {"Hf1": [3.42, 9.98, 8.93], "Hf2": [8.61, 2.33, 2.65], "Hf3": [7.91, 3.06, 6.14], "Hf4": [0.25, 1.92, 4.17], "Hf5": [-0.2, 7.0, 1.95], "Hf6": [10.84, 3.93, 0.81], "Hf7": [9.55, 0.52, 7.88], "Hf8": [0.76, 9.98, 2.59], "Hf9": [3.11, 8.39, 0.63], "Hf10": [9.37, 10.28, 3.95], "Hf11": [5.69, 11.09, 10.83], "Hf12": [2.98, 0.39, 5.94], "Hf13": [5.5, 1.24, 3.21], "Hf14": [6.29, 0.53, 7.94], "Hf15": [3.27, 5.1, 10.76], "Hf16": [2.29, 0.94, 0.86], "Hf17": [9.76, 4.88, 4.41], "Hf18": [0.36, 7.86, 10.0], "Hf19": [6.05, 4.34, 3.21], "N20": [8.46, 10.96, 8.68], "N21": [3.08, 7.4, 5.21], "N22": [2.16, 9.98, 4.39], "N23": [2.19, 0.65, 9.81], "N24": [6.29, 5.25, 1.44], "N25": [8.78, 5.88, 8.66], "N26": [7.44, 10.06, -0.13], "N27": [10.71, 1.06, 9.57], "N28": [4.09, 0.1, 4.29], "N29": [2.78, 10.25, 1.85], "N30": [2.93, 9.82, 6.92], "N31": [2.13, 4.4, 4.07], "N32": [8.01, 3.86, 4.06], "N33": [10.63, 3.36, 5.56], "N34": [4.58, 7.02, 0.16], "N35": [9.26, 3.08, 7.87], "N36": [-0.98, 0.41, 3.71], "N37": [7.49, 3.8, 10.07], "N38": [7.73, 6.61, -0.03], "N39": [6.3, 3.1, 7.65], "O40": [0.54, 2.04, 8.01], "O41": [11.2, 4.92, 7.79], "O42": [0.82, 2.33, 11.0], "O43": [6.53, 8.11, 1.75], "O44": [3.91, 3.89, 6.26], "O45": [6.66, 2.59, 2.12], "O46": [4.42, 1.39, 6.95], "O47": [11.1, 9.52, 8.19], "O48": [9.49, 1.88, 0.83], "O49": [5.96, 2.63, 5.14], "O50": [1.79, 2.24, 2.57], "O51": [4.78, 4.09, 9.86], "O52": [4.21, 9.72, 10.9], "O53": [8.69, 5.34, 6.08], "O54": [2.98, 4.32, 1.33], "O55": [10.85, 6.48, 3.82], "O56": [11.58, 5.56, 1.39], "O57": [7.63, 0.85, 3.7], "O58": [8.05, 1.13, 6.52], "O59": [10.55, 3.53, 2.95], "O60": [0.82, 8.05, 5.99], "O61": [8.17, 8.98, 4.8], "O62": [8.71, 8.35, 9.28], "O63": [10.08, 4.25, 10.18], "O64": [1.64, 4.99, 6.46], "O65": [6.53, 10.06, 6.5], "O66": [4.14, 8.42, 3.0], "O67": [2.09, 8.86, 9.95], "O68": [10.26, 7.17, 10.86], "O69": [8.84, 4.33, 1.4], "O70": [5.84, 1.65, 9.82], "O71": [10.96, 9.1, 3.27], "O72": [1.96, 2.2, 5.59], "O73": [1.64, 7.04, 2.75], "O74": [5.02, 5.92, 3.86], "O75": [0.81, 6.73, 8.41], "O76": [0.7, 11.24, 0.86], "O77": [10.0, 7.54, 6.67], "O78": [10.16, 10.33, -0.39], "O79": [4.31, 3.11, 3.25], "O80": [2.22, 4.58, 9.08], "O81": [7.4, 7.52, 6.89], "O82": [6.23, 10.66, 1.88], "O83": [4.2, 1.37, 1.28], "O84": [5.68, 8.14, 5.05], "O85": [5.38, 10.52, 8.83], "O86": [10.32, 10.22, 5.98], "O87": [8.74, 9.53, 2.18], "O88": [1.95, 6.81, -0.15], "O89": [0.68, 8.61, 1.0], "Si90": [4.51, 7.39, 4.28], "Si91": [2.3, 8.82, 5.71], "Si92": [6.16, 6.86, 0.78], "Si93": [6.97, 8.68, 5.82], "Si94": [10.39, 0.79, 0.0], "Si95": [8.6, 9.83, 9.92], "Si96": [8.82, 6.91, 10.03], "Si97": [7.32, 9.5, 1.47], "Si98": [8.88, 4.2, 9.13], "Si99": [0.72, 1.46, 9.56], "Si100": [10.81, 3.46, 7.26], "Si101": [5.08, 2.83, 6.51], "Si102": [8.71, 6.62, 7.13], "Si103": [3.57, 9.97, 3.29], "Si104": [2.44, 3.81, 5.62], "Si105": [7.65, 4.93, 0.45], "Si106": [1.17, 5.21, 8.08], "Si107": [10.91, 8.87, 6.72], "Si108": [6.04, 3.24, 9.4], "Si109": [2.82, 3.57, 2.73], "Pb110": [1.41, 6.32, 4.52]}}, "gap_in_hse06_ev": 4.17, "gap_in_r2scan_ev": 3.25, "levels": [{"charges": "+1/0", "above_valence_edge_in_hse06_ev": 1.27, "below_conduction_edge_in_hse06_ev": 2.91, "above_valence_edge_in_r2scan_ev": 0.58, "notes_on_hse06": ["Here a carrier lies mainly on the film's atoms beyond the defect's first neighbours at charge +1, in a trap that the film has anyway or that the defect made."]}, {"charges": "0/−1", "above_valence_edge_in_hse06_ev": 1.26, "below_conduction_edge_in_hse06_ev": 2.91, "above_valence_edge_in_r2scan_ev": 0.42, "notes_on_hse06": ["Here neither charge is the lowest anywhere in the gap.", "Here the spin changes on the atoms beside the Pb, and hardly on the Pb itself."]}, {"charges": "−1/−2", "above_valence_edge_in_hse06_ev": 1.13, "below_conduction_edge_in_hse06_ev": 3.05, "above_valence_edge_in_r2scan_ev": 0.6, "notes_on_hse06": ["Here the spin changes on the atoms beside the Pb, and hardly on the Pb itself."]}, {"charges": "+1/−1", "above_valence_edge_in_hse06_ev": 1.26, "below_conduction_edge_in_hse06_ev": 2.91, "above_valence_edge_in_r2scan_ev": 0.5, "notes_on_hse06": ["Here a carrier lies mainly on the film's atoms beyond the defect's first neighbours at charge +1, in a trap that the film has anyway or that the defect made."]}, {"charges": "0/−2", "above_valence_edge_in_hse06_ev": 1.19, "below_conduction_edge_in_hse06_ev": 2.98, "above_valence_edge_in_r2scan_ev": 0.51}, {"charges": "+1/−2", "above_valence_edge_in_hse06_ev": 1.22, "below_conduction_edge_in_hse06_ev": 2.96, "above_valence_edge_in_r2scan_ev": 0.53, "notes_on_hse06": ["Here a carrier lies mainly on the film's atoms beyond the defect's first neighbours at charge +1, in a trap that the film has anyway or that the defect made."]}], "vertical_levels": [{"from_charge": "0", "to_charge": "−1", "above_valence_edge_in_hse06_ev": 3.04, "below_conduction_edge_in_hse06_ev": 1.14}, {"from_charge": "−1", "to_charge": "−2", "above_valence_edge_in_hse06_ev": 2.54, "below_conduction_edge_in_hse06_ev": 1.63}, {"from_charge": "−2", "to_charge": "−1", "above_valence_edge_in_hse06_ev": 0.19, "below_conduction_edge_in_hse06_ev": 3.98}], "gained_by_the_glass_itself_in_hse06_ev": 0.97, "gained_by_the_glass_itself_in_r2scan_ev": 0.89, "states_in_hse06": [{"charge": "+1", "unpaired_electrons": 1, "carriers": "some trapped elsewhere in the film", "lowest_of_the_charges_tried_at_fermi_levels": "below 1.22 eV", "formation_energy_in_r2scan_ev": 7.87, "correction_included_in_hse06_ev": 0.02, "bonds_of_the_added_Pb": "O at 2.25, O at 2.31, O at 2.43, O at 2.55, O at 2.57 Å", "new_bonds_between_anions": ["N31–O73 at 1.31 Å"], "atoms_with_most_spin": [{"atom": "O73", "spin": 0.47, "from_the_added_atom_angstrom": 2.4, "bonds": "N at 1.31, Pb at 2.43 Å"}, {"atom": "N31", "spin": 0.45, "from_the_added_atom_angstrom": 3.1, "bonds": "O at 1.31, Si at 1.82, Si at 1.84 Å"}], "other_minima": [{"uncorrected_energy_over_this_in_hse06_ev": 1.23, "unpaired_electrons": 1}, {"uncorrected_energy_over_this_in_hse06_ev": 1.28, "unpaired_electrons": 1, "carriers": "on or beside the defect"}], "unpaired_electrons_tried_in_either_method": [1], "starts": {"HSE06": 3, "r²SCAN": 20}, "largest_force_ev_per_angstrom": 0.038, "relaxed_positions_of_atoms_that_moved_over_0.15_angstrom": {"Hf2": [8.56, 2.21, 2.54], "Hf5": [-1.31, 7.28, 1.91], "Hf6": [10.81, 4.2, 0.85], "Hf7": [9.57, 0.72, 7.96], "Hf8": [0.74, 9.78, 2.69], "Hf9": [3.36, 8.37, 0.63], "Hf10": [9.46, 10.64, 4.43], "Hf11": [5.64, 11.21, 10.91], "Hf12": [2.98, 0.22, 5.96], "Hf14": [6.09, 0.56, 8.0], "Hf16": [2.15, 0.94, 0.99], "Hf17": [9.52, 4.86, 4.07], "Hf18": [0.43, 7.73, 10.27], "Hf19": [6.07, 4.24, 3.05], "N20": [8.4, 11.07, 8.58], "N21": [3.42, 7.07, 5.43], "N22": [2.26, 9.5, 4.45], "N23": [2.11, 0.69, 9.96], "N26": [7.41, 10.22, -0.16], "N28": [4.07, -0.06, 4.27], "N30": [3.07, 9.62, 7.02], "N31": [2.54, 4.83, 4.0], "N32": [7.91, 3.75, 3.98], "N33": [10.5, 3.35, 5.48], "N34": [4.69, 6.99, -0.05], "N36": [-0.95, 0.26, 3.74], "N39": [6.34, 2.95, 7.59], "O41": [11.29, 4.97, 7.57], "O42": [0.73, 2.37, 11.14], "O43": [6.44, 8.15, 1.59], "O44": [4.27, 4.26, 6.11], "O45": [6.6, 2.47, 2.04], "O46": [4.26, 1.55, 6.88], "O47": [11.15, 9.38, 8.54], "O49": [6.0, 2.46, 5.14], "O50": [1.76, 2.4, 2.7], "O51": [4.79, 4.14, 9.68], "O54": [3.12, 4.26, 1.34], "O55": [9.36, 6.66, 3.34], "O56": [11.15, 5.93, 1.56], "O58": [8.5, 1.13, 6.13], "O60": [0.96, 8.01, 6.34], "O61": [8.24, 9.17, 4.83], "O62": [8.43, 8.43, 9.17], "O64": [1.98, 5.28, 6.7], "O66": [4.08, 8.2, 2.94], "O67": [2.08, 8.89, 10.17], "O68": [10.06, 7.29, 10.72], "O71": [10.92, 8.9, 3.59], "O72": [1.6, 1.46, 5.51], "O73": [1.89, 5.79, 3.4], "O74": [5.19, 5.85, 3.87], "O75": [0.79, 6.64, 8.68], "O76": [0.64, 11.09, 0.92], "O80": [2.11, 4.48, 9.27], "O81": [7.42, 7.55, 6.72], "O83": [4.08, 1.31, 1.42], "O84": [5.78, 8.27, 4.83], "O85": [5.25, 10.64, 8.87], "O86": [10.53, 10.26, 6.29], "O87": [8.78, 9.25, 1.98], "O88": [2.11, 6.83, 0.08], "O89": [0.35, 8.37, 1.31], "Si90": [4.67, 7.31, 4.23], "Si91": [2.48, 8.53, 5.87], "Si95": [8.52, 9.92, 9.82], "Si96": [8.69, 6.99, 9.85], "Si103": [3.55, 9.78, 3.33], "Si104": [3.17, 5.37, 5.65], "Si107": [11.04, 8.88, 7.05], "Pb110": [0.06, 6.57, 4.79]}}, {"charge": "0", "unpaired_electrons": 0, "formation_energy_in_r2scan_ev": 8.46, "bonds_of_the_added_Pb": "O at 1.99, O at 2.08, N at 2.09, O at 2.30 Å", "other_minima": [{"uncorrected_energy_over_this_in_hse06_ev": 0.15, "unpaired_electrons": 0}, {"uncorrected_energy_over_this_in_hse06_ev": 0.65, "unpaired_electrons": 2, "carriers": "some trapped elsewhere in the film"}], "unpaired_electrons_tried_in_either_method": [0, 2], "starts": {"HSE06": 3, "r²SCAN": 25}, "largest_force_ev_per_angstrom": 0.033, "relaxed_positions_of_atoms_that_moved_over_0.15_angstrom": {"Hf1": [3.28, 9.9, 9.04], "Hf5": [-1.26, 7.42, 1.98], "Hf8": [0.79, 9.78, 2.67], "Hf10": [9.52, 10.58, 4.36], "Hf12": [2.99, 0.14, 6.0], "Hf14": [6.04, 0.59, 8.0], "Hf18": [0.3, 7.76, 10.19], "Hf19": [6.18, 4.26, 3.13], "N20": [8.36, 11.07, 8.55], "N21": [3.3, 6.98, 5.27], "N22": [2.35, 9.61, 4.5], "N26": [7.34, 10.17, -0.2], "N30": [3.06, 9.5, 7.04], "N31": [2.3, 4.52, 4.14], "N34": [4.52, 6.94, 0.03], "N38": [7.61, 6.6, -0.13], "O41": [11.23, 4.99, 7.64], "O43": [6.32, 8.11, 1.55], "O44": [4.22, 4.26, 6.05], "O46": [4.31, 1.55, 6.84], "O47": [11.08, 9.42, 8.39], "O48": [9.63, 2.01, 0.83], "O54": [2.9, 4.43, 1.52], "O55": [10.56, 6.56, 3.51], "O56": [11.46, 5.87, 1.28], "O58": [8.58, 1.15, 6.13], "O60": [0.94, 7.93, 6.2], "O61": [8.16, 9.18, 4.75], "O62": [8.48, 8.44, 9.19], "O64": [1.96, 5.24, 6.74], "O66": [4.32, 8.36, 3.04], "O67": [1.97, 8.9, 10.23], "O68": [9.99, 7.23, 10.79], "O71": [10.73, 9.17, 3.42], "O72": [1.62, 1.42, 5.61], "O73": [1.97, 7.75, 2.54], "O74": [5.28, 5.9, 3.85], "O75": [0.75, 6.7, 8.61], "O76": [0.68, 11.09, 0.9], "O78": [9.96, 10.48, -0.41], "O80": [2.05, 4.51, 9.28], "O85": [5.21, 10.6, 8.84], "O86": [10.49, 10.16, 6.18], "O87": [8.64, 9.05, 1.91], "O88": [1.95, 6.8, 0.0], "O89": [0.11, 8.54, 1.14], "Si90": [4.68, 7.32, 4.28], "Si91": [2.42, 8.47, 5.81], "Si92": [6.07, 6.79, 0.66], "Si95": [8.48, 9.94, 9.81], "Si96": [8.63, 6.99, 9.89], "Si97": [7.21, 9.43, 1.31], "Si103": [3.63, 9.84, 3.36], "Si104": [3.02, 5.29, 5.57], "Si107": [11.06, 8.76, 6.9], "Si109": [2.93, 3.5, 2.85], "Pb110": [1.3, 5.93, 2.95]}}, {"charge": "−1", "unpaired_electrons": 1, "carriers": "on or beside the defect", "formation_energy_in_r2scan_ev": 8.87, "correction_included_in_hse06_ev": 0.22, "bonds_of_the_added_Pb": "N at 2.25, O at 2.30, O at 2.44, Hf at 3.31 Å", "atoms_with_most_spin": [{"atom": "O73", "spin": 0.76, "from_the_added_atom_angstrom": 2.3, "bonds": "Hf at 2.24, Hf at 2.30, Pb at 2.30 Å"}, {"atom": "O89", "spin": 0.2, "from_the_added_atom_angstrom": 3.5, "bonds": "Hf at 2.06, Hf at 2.11, Hf at 2.16 Å"}], "other_minima": [{"uncorrected_energy_over_this_in_hse06_ev": 0.14, "unpaired_electrons": 1}], "unpaired_electrons_tried_in_either_method": [1], "starts": {"HSE06": 2, "r²SCAN": 24}, "largest_force_ev_per_angstrom": 0.027, "relaxed_positions_of_atoms_that_moved_over_0.15_angstrom": {"Hf1": [3.26, 9.98, 9.08], "Hf3": [8.08, 2.99, 6.08], "Hf5": [-1.37, 7.39, 2.01], "Hf6": [10.86, 4.31, 0.88], "Hf8": [0.81, 9.79, 2.67], "Hf10": [9.5, 10.53, 4.28], "Hf12": [2.98, 0.18, 6.0], "Hf14": [6.08, 0.59, 8.03], "Hf16": [2.16, 1.02, 1.04], "Hf17": [9.58, 4.95, 4.22], "Hf18": [0.31, 7.79, 10.19], "N20": [8.39, 11.03, 8.56], "N21": [3.32, 7.01, 5.28], "N22": [2.36, 9.59, 4.5], "N23": [2.12, 0.71, 9.99], "N26": [7.4, 10.2, -0.17], "N30": [3.05, 9.55, 7.06], "N31": [2.42, 4.58, 4.2], "N39": [6.35, 2.93, 7.63], "O40": [0.53, 2.13, 8.13], "O41": [11.3, 4.98, 7.56], "O42": [0.67, 2.39, 11.16], "O44": [4.37, 4.3, 6.13], "O46": [4.28, 1.56, 6.87], "O47": [11.07, 9.43, 8.32], "O48": [9.38, 1.71, 0.8], "O49": [6.06, 2.48, 5.15], "O50": [1.82, 2.36, 2.71], "O55": [9.32, 6.62, 3.26], "O56": [11.35, 6.02, 1.62], "O58": [8.57, 1.09, 6.16], "O60": [0.97, 7.91, 6.21], "O61": [8.13, 9.21, 4.8], "O62": [8.43, 8.41, 9.18], "O63": [10.08, 4.41, 10.18], "O64": [2.1, 5.29, 6.83], "O67": [1.96, 8.95, 10.2], "O68": [10.0, 7.27, 10.79], "O71": [10.8, 9.07, 3.45], "O72": [1.58, 1.4, 5.6], "O73": [1.9, 7.77, 2.48], "O74": [5.26, 5.92, 3.82], "O75": [0.71, 6.68, 8.62], "O76": [0.65, 11.1, 0.91], "O80": [2.03, 4.51, 9.34], "O85": [5.2, 10.66, 8.86], "O86": [10.51, 10.13, 6.1], "O87": [8.74, 9.35, 2.01], "O89": [0.26, 8.46, 1.19], "Si90": [4.66, 7.33, 4.24], "Si91": [2.46, 8.5, 5.85], "Si95": [8.5, 9.9, 9.82], "Si96": [8.65, 6.97, 9.89], "Si99": [0.67, 1.54, 9.68], "Si104": [3.13, 5.26, 5.6], "Si107": [11.05, 8.75, 6.85], "Si109": [2.91, 3.63, 2.9], "Pb110": [0.91, 6.22, 3.86]}}, {"charge": "−2", "unpaired_electrons": 0, "carriers": "on or beside the defect", "lowest_of_the_charges_tried_at_fermi_levels": "above 1.22 eV", "formation_energy_in_r2scan_ev": 9.47, "correction_included_in_hse06_ev": 0.69, "bonds_of_the_added_Pb": "O at 2.15, N at 2.29, O at 2.47, Hf at 3.42 Å", "unpaired_electrons_tried_in_either_method": [0, 2], "starts": {"HSE06": 1, "r²SCAN": 31}, "largest_force_ev_per_angstrom": 0.038, "relaxed_positions_of_atoms_that_moved_over_0.15_angstrom": {"Hf1": [3.25, 9.95, 9.11], "Hf3": [8.11, 2.99, 6.04], "Hf5": [-1.39, 7.38, 1.96], "Hf6": [10.85, 4.29, 0.85], "Hf8": [0.82, 9.7, 2.58], "Hf9": [3.12, 8.29, 0.81], "Hf10": [9.51, 10.5, 4.22], "Hf11": [5.56, 11.15, 10.89], "Hf12": [2.97, 0.17, 6.01], "Hf14": [6.05, 0.61, 8.02], "Hf16": [2.16, 1.01, 1.04], "Hf17": [9.62, 4.97, 4.18], "Hf18": [0.3, 7.78, 10.19], "Hf19": [6.15, 4.27, 3.12], "N20": [8.36, 11.05, 8.53], "N21": [3.34, 7.01, 5.28], "N22": [2.41, 9.6, 4.54], "N23": [2.12, 0.7, 9.98], "N26": [7.39, 10.22, -0.17], "N30": [3.06, 9.53, 7.09], "N31": [2.45, 4.59, 4.17], "N38": [7.63, 6.58, -0.15], "N39": [6.36, 2.93, 7.62], "O40": [0.55, 2.15, 8.12], "O41": [11.3, 4.98, 7.52], "O42": [0.68, 2.39, 11.13], "O43": [6.53, 8.12, 1.6], "O44": [4.38, 4.31, 6.11], "O46": [4.29, 1.58, 6.86], "O47": [11.05, 9.43, 8.3], "O49": [6.07, 2.51, 5.12], "O50": [1.83, 2.35, 2.71], "O55": [9.29, 6.62, 3.23], "O56": [11.31, 6.03, 1.55], "O58": [8.59, 1.09, 6.14], "O60": [0.99, 7.92, 6.2], "O61": [8.12, 9.22, 4.78], "O62": [8.38, 8.43, 9.16], "O64": [2.12, 5.29, 6.82], "O66": [4.37, 8.42, 3.01], "O67": [1.93, 8.94, 10.25], "O68": [9.95, 7.26, 10.74], "O71": [10.8, 9.03, 3.43], "O72": [1.56, 1.39, 5.61], "O73": [1.98, 7.79, 2.49], "O74": [5.3, 5.95, 3.81], "O75": [0.71, 6.69, 8.6], "O78": [10.04, 10.36, -0.54], "O80": [2.02, 4.51, 9.32], "O81": [7.47, 7.6, 6.78], "O85": [5.18, 10.65, 8.87], "O86": [10.5, 10.11, 6.07], "O87": [8.73, 9.38, 2.03], "O89": [0.09, 8.54, 1.1], "Si90": [4.69, 7.36, 4.24], "Si91": [2.48, 8.49, 5.86], "Si95": [8.47, 9.92, 9.79], "Si96": [8.61, 6.98, 9.84], "Si104": [3.13, 5.26, 5.57], "Si107": [11.06, 8.74, 6.83], "Si109": [2.92, 3.62, 2.89], "Pb110": [1.01, 6.32, 3.72]}}]}